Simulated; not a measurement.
{"formula": "Ca3(PO4)2", "space_group": "R-3m", "property": "phonon spectrum", "method": {"name": "harmonic phonons by finite displacements in r²SCAN", "program": "Our DFT code for the forces and phonopy 4.13 for the interpolation, with our own scripts for the force constants and sums", "known_error": "In our tests of r²SCAN, 11 of 136 crystals with a measured structure had an imaginary mode, and in 7 crystals whose lowest mode was at 20i to 73i cm⁻¹, VASP's lay within 9 cm⁻¹ of it."}, "notes": ["The force constants are from frozen waves at 4 distinct wavevectors, on a superlattice that is at least 10 Å across.", "The LO–TO splitting is from Born charges and ε∞ found by perturbation theory in our DFT code with r²SCAN.", "The optical frequencies at Γ are without the shift of the longitudinal modes.", "The zone's boundary is listed only where a wave doubles the cell.", "The dispersion's lines are in the reciprocal axes of the conventional cell, and run from Γ up to the wave that doubles the primitive cell. A point with * is interpolated, which is least sure for the lowest branches, and can make a real mode imaginary. At ζ = 0 the longitudinal modes have their shift for that direction.", "A negative frequency is an imaginary one.", "Wavevectors q are in the reciprocal axes of the conventional cell.", "The remaining notes are on the crystal's structure and ground state.", "The measured crystal that matches it was made under high pressure, and may be only metastable at normal pressure.", "A real form can lie above another if it is made at high pressure or temperature. DFT can also misrank two forms, as r²SCAN puts rutile above anatase, and hcp Co above bcc.", "The gap in r²SCAN is typically 20 to 30% too narrow, by our tests."], "caution": "Some of these results are doubtful; see the notes after them.", "values": {"has_imaginary_modes": true, "most_imaginary_frequency_cm-1": -55, "most_imaginary_at": "q = (0, 0, 3/2)", "highest_frequency_cm-1": 1196, "optical_frequencies_at_gamma_cm-1": [-46, 69, 69, 117, 117, 123, 160, 160, 191, 191, 210, 225, 225, 247, 247, 255, 292, 294, 405, 405, 457, 457, 552, 552, 562, 566, 566, 637, 967, 976, 1003, 1003, 1012, 1012, 1092, 1096], "highest_longitudinal_frequency_at_gamma_cm-1": 1196, "frequencies_at_zone_boundary_cm-1": {"q = (0, 0, 3/2)": [-55, -38, -38, 86, 86, 93, 93, 126, 164, 164, 176, 176, 181, 213, 213, 232, 233, 258, 258, 299, 341, 420, 420, 449, 449, 549, 549, 568, 568, 626, 627, 970, 976, 1001, 1001, 1014, 1014, 1094, 1196], "q = (0, 1/2, 1)": [48, 85, 102, 109, 125, 130, 137, 140, 180, 183, 197, 207, 218, 226, 236, 250, 254, 262, 282, 290, 299, 396, 437, 446, 454, 541, 554, 571, 582, 586, 617, 955, 957, 1000, 1015, 1053, 1066, 1105, 1119], "q = (1/2, 0, 1/2)": [52, 79, 109, 113, 114, 114, 152, 162, 167, 177, 192, 196, 215, 218, 245, 260, 261, 268, 274, 294, 304, 398, 402, 442, 479, 544, 560, 568, 575, 584, 621, 953, 958, 1000, 1015, 1043, 1071, 1095, 1122]}, "dispersion_cm-1": {"(ζ, 0, 0)": {"ζ = 0": [-46, 0, 0, 0, 69, 81, 117, 123, 160, 160, 191, 191, 210, 221, 225, 225, 247, 255, 292, 294, 330, 405, 405, 457, 458, 552, 562, 566, 566, 571, 637, 967, 976, 1003, 1003, 1012, 1092, 1096, 1113], "ζ = 3/4*": [48, 62, 74, 98, 104, 122, 127, 145, 162, 184, 186, 193, 206, 210, 216, 232, 250, 260, 272, 276, 331, 411, 415, 446, 463, 547, 550, 569, 572, 600, 625, 957, 968, 1001, 1015, 1029, 1053, 1087, 1158], "ζ = 1*": [-53, -20, -20, 68, 68, 104, 104, 125, 141, 165, 165, 180, 180, 213, 213, 226, 256, 256, 259, 289, 357, 416, 416, 452, 452, 550, 550, 568, 568, 616, 634, 970, 976, 1001, 1001, 1014, 1014, 1093, 1196], "ζ = 3/2": [48, 85, 102, 109, 125, 130, 137, 140, 180, 183, 197, 207, 218, 226, 236, 250, 254, 262, 282, 290, 299, 396, 437, 446, 454, 541, 554, 571, 582, 586, 617, 955, 957, 1000, 1015, 1053, 1066, 1105, 1119]}, "(ζ, ζ, 0)": {"ζ = 0": [-46, 0, 0, 0, 69, 81, 117, 123, 160, 160, 191, 191, 210, 221, 225, 225, 247, 255, 292, 294, 330, 405, 405, 457, 458, 552, 562, 566, 566, 571, 637, 967, 976, 1003, 1003, 1012, 1092, 1096, 1113], "ζ = 1/3*": [52, 87, 105, 131, 140, 143, 153, 167, 173, 187, 194, 207, 207, 219, 223, 249, 264, 267, 278, 282, 300, 399, 414, 450, 466, 542, 557, 576, 577, 584, 617, 953, 955, 1010, 1011, 1062, 1079, 1091, 1104], "ζ = 1/2": [48, 85, 102, 109, 125, 130, 137, 140, 180, 183, 197, 207, 218, 226, 236, 250, 254, 262, 282, 290, 299, 396, 437, 446, 454, 541, 554, 571, 582, 586, 617, 955, 957, 1000, 1015, 1053, 1066, 1105, 1119]}, "(0, 0, ζ)": {"ζ = 0": [-46, 0, 0, 0, 69, 69, 117, 117, 123, 160, 160, 191, 191, 210, 225, 225, 247, 247, 272, 294, 389, 405, 405, 457, 457, 552, 552, 566, 566, 601, 637, 971, 976, 1003, 1003, 1012, 1012, 1092, 1196], "ζ = 3/4*": [-51, 20, 20, 61, 61, 109, 109, 109, 125, 164, 164, 185, 185, 215, 215, 220, 254, 254, 273, 282, 369, 412, 412, 454, 454, 550, 550, 567, 567, 610, 636, 970, 976, 1002, 1002, 1013, 1013, 1093, 1196], "ζ = 3/2": [-55, -38, -38, 86, 86, 93, 93, 126, 164, 164, 176, 176, 181, 213, 213, 232, 233, 258, 258, 299, 341, 420, 420, 449, 449, 549, 549, 568, 568, 626, 627, 970, 976, 1001, 1001, 1014, 1014, 1094, 1196]}}, "density_of_states": {"bin_width_cm-1": 100, "percent_of_modes": [8, 22, 22, 3, 9, 12, 3, 0, 0, 5, 13, 3], "percent_imaginary": 0.2}, "mean_frequency_cm-1": null, "zero_point_energy_meV_per_atom": null, "vibrational_entropy_J_per_K_mol_atoms": null, "isochoric_heat_capacity_J_per_K_mol_atoms": null}, "structure": {"cell": {"a": 5.245, "c": 18.638}, "sites": [["Ca", "3a", 0, 0, 0], ["Ca", "6c", 0, 0, 0.2032], ["P", "6c", 0, 0, 0.4051], ["O", "6c", 0, 0, 0.3233], ["O", "18h", 0.1602, 0.8398, 0.567]], "relaxed_in": "r²SCAN", "starting_structure": "a measured one from the Crystallography Open Database"}, "measured": ["The measured highest Raman-active phonon that isn't an LO mode is 1095 cm⁻¹, by Raman spectroscopy (quoted by Zhai et al., Solid State Communications, 2011).", "A measured frequency includes anharmonicity, which a harmonic one leaves out, and a mode that the measurement doesn't see can lie higher."], "ground_state": {"method": "r²SCAN", "program": "our DFT code", "energy_above_hull_meV_per_atom": 15, "magnetic_order": "none"}, "notes_on_the_results": {"notes": ["There are imaginary modes at 2 of the 4 wavevectors that were calculated. The lowest calculated mode is 55i cm⁻¹ at q = (0, 0, 3/2). It has 100% of its kinetic energy on O, and moves the atoms mostly perpendicular to c. O moves furthest. So the crystal would distort at 0 K, unless zero-point motion prevents it. Heat can make such a structure stable, which harmonic phonons can't show.", "The sums over the modes don't count as values, since they need every mode to be real. With every imaginary mode, which is 0.2% of all, taken as a real one of the same size, the sums over the zone give a mean frequency of 444 cm⁻¹, a zero-point energy of 82.6 meV per atom, and at 298 K an entropy of 19.2 and a heat capacity of 17.3 J/(K·mol of atoms). The lowest gap in the spectrum runs from 389 to 395 cm⁻¹.", "The remaining notes are on the crystal's structure and ground state.", "The crystal lies 15 meV per atom above another structure of this formula, one from the Materials Project in space group R3."]}, "run_times": {"this_property": ["Our DFT code, r²SCAN single point, 13 runs (13 atoms, 128 k-points): 9 to 22 s each on 4 vCPUs (AMD EPYC), summing to 4.2 min.", "Our DFT code, r²SCAN single point, 32 runs (26 atoms, 64 k-points): 10 to 32 s each on 16 vCPUs, summing to 7.5 min.", "Our DFT code, r²SCAN DFPT permittivity and Born charges with their ground state (13 atoms, 108 k-points, further k-points of its own for the field's response): 10 s on 16 vCPUs (AMD EPYC).", "phonopy, phonon spectrum and thermal properties from given force constants (13 atoms): 14 s on 4 vCPUs (Intel Xeon).", "phonopy, phonon density of states from given force constants (13 atoms): 6 s on 4 vCPUs (Intel Xeon).", "phonopy, phonon dispersion from given force constants (13 atoms): 1 s on 4 vCPUs (Intel Xeon).", "Together these used 2.4 vCPU-hours."]}}